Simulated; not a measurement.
{"material": "ZrO2 with La on 3.12% of the cation sites and F on 1.56% of the anion sites, stress-free", "series": ["Fluorite oxides with 1 La on cation sites and 1 F on anion sites, in a cell of 32 formula units, stress-free: the host changes", "ZrO2 with 1 X on cation sites and 1 F on anion sites, in a cell of 32 formula units, stress-free: the element X changes", "ZrO2 with 1 La on cation sites and 1 X on anion sites, in a cell of 32 formula units, stress-free: the element X changes", "ZrO2 with n La on cation sites and n F on anion sites, in a cell of 32 formula units, stress-free: the number n changes"], "method": "Plane-wave PAW DFT in our DFT code, with static nuclei, in a neutral periodic cell of 32 formula units, Zr31LaO63F. Structures were searched with the learned potential PET-MAD, which also proposed the steps, and relaxed on r²SCAN+rVV10's forces at the k-point (¼, ¼, ¼). Values in r²SCAN, PBEsol and LDA are each relaxed again in that functional, on its own lattice, and HSE06's are single points on the r²SCAN+rVV10 structures. Energies, gaps and charges are taken on four k-points that include Γ, after a search for lower electronic states, which also tries spin in the main method, and in the others if the gap is narrow. A gap is between the last filled and the first empty level there, a defect's included. The smooth cutoff is centred at 570 eV, or 510 eV in HSE06. The cell's edges are free and its angles held. The polar phase's long axis is a, its polar and spacer layers alternate along b, and its polar axis is c. Space groups are those of the pure oxides. The starting state was tested for a plateau by relaxing its atoms further, towards 0.001 eV/Å, and then its cell if they moved, and any fall of over 0.5 meV per formula unit was kept. The reversed states and any minimum on a route weren't tested so. The cations are in one fixed quasi-random arrangement. Coordinations are Hoppe's effective ones, with their weighted bond lengths. The dopants' and vacancies' sites aren't searched again in the reversed state, so it can differ in energy. Uniform reversal is a climbing elastic band on which the rows of anions along c are held in step, as is the ions' net shift along a and b. The atoms are otherwise free. A barrier is its top over the starting state. That top wasn't tested for a second unstable direction, so a lower way may lie beside it. The polarisation is half the charge that a reversal moves along c, by Berry phases. Those phases, and the images' and the reversed state's energies, are at (¼, ¼, ¼). The steepest slope is the field along c at which the band's own path would run downhill throughout. Nothing is relaxed in a field, so it only estimates the intrinsic coercive field. Real films switch by nuclei and moving walls, at lower fields. The free path holds no atoms, and its barrier depends on the cell's size. It was searched with PET-MAD, on which its way between the saddles rests. The other methods have only the saddle that is highest in the main one.", "known_errors": ["The checks against measurements give mean differences, for r²SCAN+rVV10 unless another method is named. Our marks were set beforehand. A value's is in brackets, and changes between compositions or stresses have to be within 50% of their size, with 80% going the right way.", "The polarisation by the tetragonal route, against spontaneous ones inferred from Y-doped HfO2 films: 12% off on 3 values (mark 20%). This met our marks.", "That polarisation, against √3 times the remanent one of (111) HfO2 films with Ce, Y or Zr: 2.1 times as large on 5 values (mark 20%); the changes are 46% off; 2 of 2 go the right way. This missed our marks. A remanent value counts only the part of a film that is polar and switches.", "The steepest slope of a uniform reversal's energy against its polarisation, on the route where it's least, against the coercive fields along c of (111) HfO2 films with Ce, Y or Zr: 7.7 times as large on 5 values (mark 50%). This missed our marks. Films switch by nuclei and moving walls.", "Barriers have no measured values. Other dopants weren't checked, nor the effects of vacancies or strain.", "VASP's r²SCAN+rVV10 differs by 4% on 22 barriers (of 74 meV per formula unit on average).", "In undoped crystals, on 24 barriers (of 106 meV per formula unit on average), the differences from the RPA are 5% for r²SCAN+rVV10, 7% for r²SCAN, 5% for PBEsol, 9% for LDA and 12% for HSE06.", "The free path is searched twice, the second time harder, and the lower sound one is kept. ", "Our DFT code warns that the Berry phases' mesh is coarse, but 2×2×4 k-points changed 15 polarisations by 0.3% at most.", "Another quasi-random arrangement of the dopants changed 48 uniform barriers by 11% on average, and 37 meV per formula unit at most."], "starting_state": {"r²SCAN+rVV10": {"a_b_c_A": [5.287, 5.083, 5.106], "volume_per_cation_site_A3": 34.31, "by_element": {"La": {"coordination": 7.0, "bond_A": 2.362, "bader_charge_e": 2.17}, "Zr": {"coordination": 6.7, "bond_A": 2.148, "bader_charge_e": 2.69}, "O": {"coordination": 3.4, "bond_A": 2.149, "bader_charge_e": -1.34}, "F": {"coordination": 2.9, "bond_A": 2.202, "bader_charge_e": -0.81}}, "mean_anion_shifts_from_fluorite_A": {"tetragonal_along_a": 0.358, "polar_along_c": 0.284, "antipolar_along_c": 0.279}}, "gap_eV": {"r²SCAN+rVV10": 4.4, "HSE06": 5.51}}, "uniform_reversal": {"by the tetragonal structure": {"motion": "The threefold oxygens go back through their fluorite sites, and the same layers end polar.", "barrier_meV_per_formula_unit": {"r²SCAN+rVV10": 39.3, "r²SCAN": 38.1, "PBEsol": 37.9, "LDA": 35.2, "HSE06": 38.0}, "polarisation_uC_per_cm2": {"r²SCAN+rVV10": 51.1, "r²SCAN": 49.0, "PBEsol": 51.7, "LDA": 53.6}, "steepest_slope_as_a_field_there_and_back_MV_per_cm": {"r²SCAN+rVV10": [9.8, 10.0], "r²SCAN": [9.4, 9.4], "PBEsol": [9.6, 9.7], "LDA": [9.6, 9.9]}, "reversed_state's_energy_meV_per_formula_unit": {"r²SCAN+rVV10": 1.7, "r²SCAN": 1.5, "PBEsol": 1.4, "LDA": 1.8}, "r²SCAN+rVV10": {"tetragonal_minimum": "yes", "anions'_mean_travel_against_the_cations_A": 0.566, "effective_charge_of_an_anion_over_that_travel_e": -1.93, "images": {"charge_switched_uC_per_cm2": [0.0, 7.0, 13.8, 20.9, 29.5, 38.4, 50.6, 63.5, 73.7, 81.4, 88.4, 95.1, 102.2], "energy_meV_per_formula_unit": [0.0, 6.0, 19.4, 32.5, 38.1, 33.7, 28.2, 33.9, 39.2, 34.4, 21.5, 7.9, 1.7], "largest_force_left_eV_per_A": 0.03}}, "top": {"r²SCAN+rVV10": {"a_b_c_A": [5.26, 5.108, 5.117], "volume_per_cation_site_A3": 34.37, "by_element": {"La": {"coordination": 7.5, "bond_A": 2.38, "bader_charge_e": 2.17}, "Zr": {"coordination": 6.3, "bond_A": 2.138, "bader_charge_e": 2.69}, "O": {"coordination": 3.2, "bond_A": 2.142, "bader_charge_e": -1.35}, "F": {"coordination": 2.9, "bond_A": 2.233, "bader_charge_e": -0.81}}, "mean_anion_shifts_from_fluorite_A": {"tetragonal_along_a": 0.303, "polar_along_c": -0.117, "antipolar_along_c": -0.087}}, "gap_eV": {"r²SCAN+rVV10": 4.66, "HSE06": 5.79}}}, "with the layers changing roles": {"motion": "The spacer layers turn polar as the polar ones turn into spacers. Halfway is the Pbcn structure, or the tetragonal one where the antipolar shift vanishes.", "barrier_meV_per_formula_unit": {"r²SCAN+rVV10": 46.0, "r²SCAN": 44.2, "PBEsol": 44.7, "LDA": 43.0, "HSE06": 44.4}, "polarisation_uC_per_cm2": {"r²SCAN+rVV10": 51.5, "r²SCAN": 49.3, "PBEsol": 52.0, "LDA": 54.1}, "steepest_slope_as_a_field_there_and_back_MV_per_cm": {"r²SCAN+rVV10": [9.8, 8.3], "r²SCAN": [9.4, 8.0], "PBEsol": [9.8, 8.0], "LDA": [9.5, 8.4]}, "reversed_state's_energy_meV_per_formula_unit": {"r²SCAN+rVV10": 14.7, "r²SCAN": 14.4, "PBEsol": 15.2, "LDA": 16.0}, "antipolar_shift_near_halfway_A": {"r²SCAN+rVV10": 0.02, "r²SCAN": 0.01, "PBEsol": 0.01, "LDA": 0.01}, "r²SCAN+rVV10": {"anions'_mean_travel_against_the_cations_A": 0.566, "effective_charge_of_an_anion_over_that_travel_e": -1.95, "images": {"charge_switched_uC_per_cm2": [0.0, 5.6, 11.5, 19.3, 29.4, 32.1, 36.0, 43.8, 59.5, 69.4, 75.7, 84.2, 90.6, 96.8, 103.0], "energy_meV_per_formula_unit": [0.0, 4.0, 14.5, 30.2, 39.0, 38.8, 37.0, 31.9, 33.5, 43.0, 46.0, 40.1, 29.5, 19.2, 14.7], "largest_force_left_eV_per_A": 0.07}}, "top": {"r²SCAN+rVV10": {"a_b_c_A": [5.266, 5.11, 5.117], "volume_per_cation_site_A3": 34.43, "by_element": {"La": {"coordination": 7.4, "bond_A": 2.379, "bader_charge_e": 2.17}, "Zr": {"coordination": 6.3, "bond_A": 2.138, "bader_charge_e": 2.69}, "O": {"coordination": 3.2, "bond_A": 2.14, "bader_charge_e": -1.35}, "F": {"coordination": 3.6, "bond_A": 2.312, "bader_charge_e": -0.82}}, "mean_anion_shifts_from_fluorite_A": {"tetragonal_along_a": 0.307, "polar_along_c": -0.125, "antipolar_along_c": 0.099}}, "gap_eV": {"r²SCAN+rVV10": 4.61, "HSE06": 5.74}}}, "across the cation planes": {"motion": "The threefold oxygens go on through a plane of cations, by the Pbcm structure. That moves charge the opposite way to the other two routes.", "barrier_meV_per_formula_unit": {"r²SCAN+rVV10": 126.0, "r²SCAN": 138.3, "PBEsol": 132.0, "LDA": 129.7, "HSE06": 158.9}, "polarisation_uC_per_cm2": {"r²SCAN+rVV10": 65.8, "r²SCAN": 67.2, "PBEsol": 65.8, "LDA": 65.6}, "steepest_slope_as_a_field_there_and_back_MV_per_cm": {"r²SCAN+rVV10": [13.3, 13.3], "r²SCAN": [14.1, 14.1], "PBEsol": [14.1, 14.1], "LDA": [14.1, 14.1]}, "reversed_state's_energy_meV_per_formula_unit": {"r²SCAN+rVV10": -0.1, "r²SCAN": -0.1, "PBEsol": -0.1, "LDA": -0.1}, "r²SCAN+rVV10": {"anions'_mean_travel_against_the_cations_A": 0.709, "effective_charge_of_an_anion_over_that_travel_e": -1.99, "images": {"charge_switched_uC_per_cm2": [0.0, 8.6, 19.4, 32.5, 48.1, 65.7, 83.4, 99.0, 112.2, 122.9, 131.5], "energy_meV_per_formula_unit": [0.0, 8.0, 32.8, 69.9, 108.2, 125.9, 108.2, 69.7, 32.6, 7.8, -0.1], "largest_force_left_eV_per_A": 0.03}}, "top": {"r²SCAN+rVV10": {"a_b_c_A": [5.312, 5.028, 5.014], "volume_per_cation_site_A3": 33.48, "by_element": {"La": {"coordination": 6.9, "bond_A": 2.368, "bader_charge_e": 2.16}, "Zr": {"coordination": 6.1, "bond_A": 2.126, "bader_charge_e": 2.67}, "O": {"coordination": 3.0, "bond_A": 2.115, "bader_charge_e": -1.34}, "F": {"coordination": 3.0, "bond_A": 2.297, "bader_charge_e": -0.82}}, "mean_anion_shifts_from_fluorite_A": {"tetragonal_along_a": 0.371, "polar_along_c": 0.627, "antipolar_along_c": 0.627}}, "gap_eV": {"r²SCAN+rVV10": 4.43, "HSE06": 5.46}}}}, "easiest_uniform_route": {"r²SCAN+rVV10": "by the tetragonal structure", "r²SCAN": "by the tetragonal structure", "PBEsol": "by the tetragonal structure", "LDA": "by the tetragonal structure", "HSE06": "by the tetragonal structure"}, "lowest_free_path_found": {"search": "PET-MAD relaxed 14 paths, towards 3 reversed states. The one that was kept, by its r²SCAN+rVV10 top, began as the route by the tetragonal structure, taken as a moving front. It has 2 high summits in PET-MAD, of which r²SCAN+rVV10 refined 2.", "barrier_meV_per_formula_unit": {"r²SCAN+rVV10": 37.4, "r²SCAN": 36.5, "PBEsol": 35.9, "LDA": 32.4, "HSE06": 36.2}, "note": "Its rows of oxygen are in step at its top, as at a saddle of uniform reversal, though a single atom can lead the motion there.", "r²SCAN+rVV10": {"barrier_eV_per_cell": 1.2, "rows_of_oxygen_at_the_top": {"under a fifth of the way": 0, "on their way": 8, "over four fifths of the way": 0}}, "top": {"r²SCAN+rVV10": {"a_b_c_A": [5.259, 5.106, 5.119], "volume_per_cation_site_A3": 34.37, "by_element": {"La": {"coordination": 7.6, "bond_A": 2.389, "bader_charge_e": 2.17}, "Zr": {"coordination": 6.3, "bond_A": 2.139, "bader_charge_e": 2.69}, "O": {"coordination": 3.2, "bond_A": 2.143, "bader_charge_e": -1.35}, "F": {"coordination": 2.8, "bond_A": 2.22, "bader_charge_e": -0.81}}, "mean_anion_shifts_from_fluorite_A": {"tetragonal_along_a": 0.302, "polar_along_c": -0.119, "antipolar_along_c": -0.09}}, "gap_eV": {"r²SCAN+rVV10": 4.65, "HSE06": 5.79}}}, "changes": {"from": "ZrO2, stress-free", "the barrier to uniform reversal by the tetragonal structure, in meV per formula unit": {"r²SCAN+rVV10": -2.9, "r²SCAN": -2.7, "PBEsol": -3.6, "LDA": -3.8, "HSE06": -3.1, "methods_agree_on_the_sign": "yes"}, "the barrier to uniform reversal with the layers changing roles, in meV per formula unit": "Not compared, as the two cases' bands pass by different structures halfway.", "the barrier to uniform reversal across the cation planes, in meV per formula unit": {"r²SCAN+rVV10": -3.1, "r²SCAN": -4.1, "PBEsol": -2.8, "LDA": -1.0, "HSE06": -4.9, "methods_agree_on_the_sign": "too close to tell"}, "the barrier on the lowest free path found, in meV per formula unit": {"r²SCAN+rVV10": -4.8, "r²SCAN": -4.3, "PBEsol": -5.7, "LDA": -5.9, "HSE06": -4.7, "methods_agree_on_the_sign": "yes"}, "the polarisation that reverses by the tetragonal structure, in μC/cm²": {"r²SCAN+rVV10": -2.6, "r²SCAN": -2.7, "PBEsol": -2.8, "LDA": -2.8, "methods_agree_on_the_sign": "yes"}, "the polarisation that reverses across the cation planes, in μC/cm²": {"r²SCAN+rVV10": -0.7, "r²SCAN": -0.6, "PBEsol": -0.4, "LDA": -0.5, "methods_agree_on_the_sign": "yes"}}, "r²SCAN+rVV10_structure_at_the_top_by_the_tetragonal_structure": {"cell_A": [[10.519, 0.0, 0.0], [0.0, 10.216, 0.0], [0.0, 0.0, 10.234]], "fractional_positions": {"La": "0.0009 0.0034 0.0263", "Zr": "0.9945 0.0018 0.5268; 0.0079 0.2456 0.2772; 0.0054 0.2508 0.7731; 0.9964 0.5017 0.0264; 0.9957 0.4986 0.5211; 0.0037 0.7469 0.2780; 0.0166 0.7324 0.7678; 0.2562 0.9997 0.2755; 0.2599 0.0078 0.7788; 0.2469 0.2514 0.0242; 0.2436 0.2469 0.5266; 0.2560 0.5039 0.2782; 0.2621 0.5049 0.7794; 0.2456 0.7456 0.0297; 0.2452 0.7524 0.5263; 0.4953 0.0037 0.0269; 0.4913 0.0051 0.5259; 0.5030 0.2467 0.2766; 0.5085 0.2514 0.7756; 0.4938 0.5032 0.0291; 0.4931 0.5050 0.5269; 0.5056 0.7473 0.2784; 0.5120 0.7488 0.7785; 0.7550 0.0041 0.2781; 0.7475 0.0087 0.7666; 0.7414 0.2445 0.0275; 0.7464 0.2515 0.5230; 0.7568 0.5003 0.2753; 0.7587 0.5049 0.7772; 0.7394 0.7410 0.0321; 0.7460 0.7499 0.5232", "O": "0.1539 0.1259 0.1546; 0.1012 0.1192 0.3983; 0.1489 0.1122 0.6419; 0.1175 0.1335 0.8867; 0.0851 0.3589 0.1309; 0.1584 0.3671 0.3852; 0.0898 0.3605 0.6299; 0.1627 0.3743 0.8870; 0.1484 0.6080 0.1439; 0.1025 0.6195 0.3978; 0.1505 0.6168 0.6493; 0.1094 0.6201 0.8991; 0.1072 0.8513 0.1476; 0.1588 0.8687 0.3896; 0.0864 0.8570 0.6300; 0.1617 0.8652 0.8826; 0.3986 0.1332 0.1486; 0.3515 0.1315 0.3990; 0.3976 0.1358 0.6493; 0.3586 0.1341 0.9011; 0.3391 0.3905 0.1320; 0.4103 0.3878 0.3820; 0.3391 0.3895 0.6315; 0.4127 0.3887 0.8823; 0.3960 0.6341 0.1496; 0.3517 0.6329 0.3993; 0.4015 0.6364 0.6492; 0.3588 0.6340 0.8998; 0.3433 0.8907 0.1288; 0.4085 0.8859 0.3828; 0.3373 0.8926 0.6295; 0.4155 0.8905 0.8775; 0.6441 0.1090 0.1432; 0.6013 0.1162 0.3943; 0.6450 0.1251 0.6433; 0.6024 0.1182 0.8934; 0.5864 0.3566 0.1295; 0.6600 0.3612 0.3795; 0.5909 0.3694 0.6328; 0.6639 0.3636 0.8806; 0.6434 0.6115 0.1507; 0.6021 0.6177 0.3995; 0.6518 0.6250 0.6509; 0.6064 0.6175 0.9013; 0.5865 0.8550 0.1288; 0.6575 0.8623 0.3820; 0.5896 0.8719 0.6368; 0.6703 0.8637 0.8839; 0.8829 0.1443 0.1605; 0.8516 0.1253 0.4062; 0.8982 0.1322 0.6498; 0.8487 0.1356 0.8925; 0.8341 0.3952 0.1218; 0.9072 0.3823 0.3815; 0.8401 0.3884 0.6301; 0.9154 0.3949 0.8745; 0.8977 0.6304 0.1498; 0.8515 0.6271 0.3996; 0.9016 0.6294 0.6453; 0.8576 0.6398 0.8972; 0.8370 0.8767 0.1405; 0.9084 0.8822 0.3853; 0.8346 0.8924 0.6261", "F": "0.9088 0.8842 0.8552"}}, "run_times": ["tighter r²SCAN+rVV10 relaxations of the phases in our DFT code, 4 runs (96 atoms): 57 to 87 s each on 8 vCPUs (Intel Xeon).", "one route's r²SCAN+rVV10 relaxations and elastic bands in our DFT code, with starts and steps from PET-MAD, 3 runs (96 atoms): 695 to 2,615 s each on 8 vCPUs (Intel Xeon).", "a search for paths with PET-MAD, and its r²SCAN+rVV10 saddles in our DFT code, 2 runs (96 atoms): 1,124 to 1,605 s each on 16 vCPUs (Intel Xeon).", "r²SCAN+rVV10 single points in our DFT code, with a search for lower electronic states and Bader charges (96 atoms): 1,716 s on 8 vCPUs (AMD EPYC 9755).", "the phases, bands and saddle relaxed again in r²SCAN, in our DFT code, with steps from PET-MAD (96 atoms): 3,264 s on 8 vCPUs (Intel Xeon).", "tighter r²SCAN relaxations of the phases in our DFT code (96 atoms): 395 s on 8 vCPUs (Intel Xeon).", "r²SCAN single points in our DFT code, with a search for lower electronic states (96 atoms): 519 s on 8 vCPUs (AMD EPYC).", "the phases, bands and saddle relaxed again in PBEsol, in our DFT code, with steps from PET-MAD (96 atoms): 1,142 s on 8 vCPUs (Intel Xeon).", "tighter PBEsol relaxations of the phases in our DFT code (96 atoms): 379 s on 8 vCPUs (Intel Xeon).", "PBEsol single points in our DFT code, with a search for lower electronic states (96 atoms): 157 s on 8 vCPUs (Intel Xeon).", "the phases, bands and saddle relaxed again in LDA, in our DFT code, with steps from PET-MAD (96 atoms): 1,441 s on 8 vCPUs (Intel Xeon).", "tighter LDA relaxations of the phases in our DFT code (96 atoms): 216 s on 8 vCPUs (Intel Xeon).", "LDA single points in our DFT code, with a search for lower electronic states (96 atoms): 194 s on 8 vCPUs (AMD EPYC).", "HSE06 single points in our DFT code, with a search for lower electronic states (96 atoms): 58 s on one H100.", "r²SCAN+rVV10 single points in our DFT code, with a search for lower electronic states and Berry phases (96 atoms): 2,162 s on 8 vCPUs (AMD EPYC 9755).", "r²SCAN single points in our DFT code, with a search for lower electronic states and Berry phases (96 atoms): 3,491 s on 8 vCPUs (Intel Xeon).", "PBEsol single points in our DFT code, with a search for lower electronic states and Berry phases (96 atoms): 450 s on 8 vCPUs (AMD EPYC).", "LDA single points in our DFT code, with a search for lower electronic states and Berry phases (96 atoms): 713 s on 8 vCPUs (Intel Xeon)."]}